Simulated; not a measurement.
{"formula": "CeP2S6", "space_group": "P4_2/m", "property": "electric field gradients and quadrupole couplings", "method": {"name": "r²SCAN+rVV10", "program": "dft", "known_error": "In our tests on 74 crystals, 83 quadrupole couplings of various elements lay typically 10% from the measured ones, and within 25% four times in five, though small ones can be far off."}, "notes": ["The gradients are for atoms at rest. Vzz is the tensor's principal value of largest size. A coupling is the size of eQVzz/h, for the isotope's tabulated quadrupole moment Q (Stone, IAEA, INDC(NDS)-0833, 2021). A site's number counts its element's sites in the structure's order.", "Spin–orbit coupling is left out, which can move the gradients at and beside Ce. In our tests it moved some heavy elements' by next to nothing, and Bi's in Bi₂Se₃ by over half.", "The remaining notes are on the crystal's structure and ground state.", "r²SCAN leaves the 4f electron of trivalent Ce at the Fermi level, which can make an insulator a metal. A partly filled 4f shell has several states in r²SCAN, and a calculation can end in one that is up to 0.1 eV per atom above the lowest."], "caution": "The crystal's structure or ground state is in some doubt; see the notes after the results.", "structure": {"cell": {"a": 6.809, "c": 9.843}, "sites": [["Ce", "2e", 0, 0, 0.25], ["P", "4j", 0.0617, 0.347, 0], ["S", "4j", 0.1821, 0.8268, 0], ["S", "8k", 0.2215, 0.3209, 0.1707]], "relaxed_in": "r²SCAN+rVV10", "starting_structure": "a guess, made by putting other elements into another crystal's structure, and relaxing or resizing it with learned potentials"}, "values": {"sites": {"Ce": {"Vzz_1e21_V_per_m2": 8.38, "asymmetry": 0.0}, "P": {"Vzz_1e21_V_per_m2": 1.08, "asymmetry": 0.03}, "S1": {"Vzz_1e21_V_per_m2": 15.6, "asymmetry": 0.22, "Vzz_axis": "at right angles to c (towards a neighbouring P)", "isotope": "33S", "quadrupole_coupling_size_MHz": 26.2, "highest_NQR_line_MHz": 13.2}, "S2": {"Vzz_1e21_V_per_m2": 16.5, "asymmetry": 0.12, "Vzz_axis": "towards a neighbouring P", "isotope": "33S", "quadrupole_coupling_size_MHz": 27.7, "highest_NQR_line_MHz": 13.9}}}, "ground_state": {"method": "r²SCAN+rVV10", "program": "dft", "energy_above_hull_meV_per_atom": 21, "magnetic_order": "none"}, "notes_on_the_results": {"notes": ["By Löwdin's projections, S1's p orbital along the axis of Vzz holds 1.20 electrons, and the two across it 1.63 each on average; S2's p orbital along the axis of Vzz holds 1.17 electrons, and the two across it 1.64 each on average. These counts move charge from anions to cations, so they compare only between sites with like neighbours, and to about 0.03 electron. In our tests such counts followed large changes of a gradient, but not always those of about 10%.", "The remaining notes are on the crystal's structure and ground state.", "At its size, the gap in r²SCAN+rVV10 is typically 20 to 40% too narrow, by our tests, and can be under half the real one.", "Its Ce comes out tetravalent, with no moment, which is doubtful in a compound without N, O, F or Cl: in our tests Ce was trivalent in all 30 such compounds that had a gap and a measured structure, though most of their formulas ask for that. So the real crystal, if it exists, may have moments on Ce, and then a narrower gap or none, whatever the method's usual error."]}, "run_times": {"this_property": ["r²SCAN+rVV10 single point with electric field gradients (18 atoms, 96 k-points): 33 s on 16 vCPUs (Intel Xeon).", "r²SCAN+rVV10 single point (18 atoms, 96 k-points): 32 s on 16 vCPUs (Intel Xeon).", "Together these used 17 vCPU-minutes."]}}